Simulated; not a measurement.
{"formula": "Mn3VI8", "space_group": "R-3m", "property": "orbital make-up of the electronic states", "method": {"name": "r²SCAN+U+rVV10 (U = 1.7 eV on Mn and 1 eV on V), with Löwdin's projections of the states", "program": "our DFT code", "known_error": "In our tests on eleven compounds of Cr to Ni, VASP's U, which acts on other orbitals than our DFT code's, gave the d states 1 to 9 points more of the valence edge, in one made the lowest empty state another band's, and moved the d states' centre up by up to 0.4 eV and the anion's p down by up to 0.6 in the five where those were compared, while another choice of orbitals often changes a share by 10 to 60% of itself."}, "notes": ["Our DFT code projects the states on free atoms' orbitals, made orthogonal by Löwdin's method, and our own script averages over energy, so counts and shares are approximate.", "A shell's centre is the mean energy of the middle 80% of its filled states, over all its element's atoms, and its marks are the means around their 10% and 90% points. Its count includes its share of the bonds, so a formally empty shell has one too.", "Energies are from the valence-band top, and states are counted down to −12 eV, or −17 for V 3d and I 5p. A shell may have gaps between its marks, so its centre is a mean and needn't be a level. Weight in a distant band can pull a mark far out, and the centre too.", "The U lowers the filled states of the shell that it acts on and raises the empty ones, so these figures depend on its size.", "The shares of the highest filled and the lowest empty state are means over any states that are degenerate with them. Those within 0.3 eV can differ, since a flatter band nearby can outweigh that state.", "The rest of the states lies in shells that aren't named, such as most elements' outer s, or in no orbital, as between the atoms. Most metals' empty p shells aren't projected on, so their neighbours' counts and shares take in part of that weight.", "These states are calculated without spin–orbit coupling, which would split I 5p.", "The remaining notes are on the crystal's structure and ground state.", "In our tests on five chlorides and bromides, the gap in r²SCAN with a U was up to 1.5 eV too narrow.", "With spin–orbit coupling a gap in r²SCAN+U+rVV10 is usually too narrow, so it needn't be nearer the real one than the gap without.", "r²SCAN+U+rVV10 can choose the wrong magnetic order, or give one to a crystal that really has none."], "caution": "The crystal's structure or ground state is in some doubt; see the notes after the results.", "structure": {"cell": {"a": 8.266, "c": 20.533}, "sites": [["Mn", "9d", 0.5, 0, 0.5], ["V", "3b", 0, 0, 0.5], ["I", "6c", 0, 0, 0.2482], ["I", "18h", 0.1645, 0.8355, 0.5802]], "relaxed_in": "r²SCAN+U+rVV10 (U = 1.7 eV on Mn and 1 eV on V)", "starting_structure": "a guess, made by putting other elements into another crystal's structure, and relaxing or resizing it with learned potentials"}, "values": {"filled_shells": {"Mn 3d": {"electrons_per_atom": 5.2, "centre_eV": -4.18, "lower_mark_eV": -4.7, "upper_mark_eV": -2.2}, "V 3d": {"electrons_per_atom": 3.7, "centre_eV": -0.82, "lower_mark_eV": -2.8, "upper_mark_eV": -0.2}, "I 5p": {"electrons_per_atom": 5.5, "centre_eV": -2.33, "lower_mark_eV": -4.1, "upper_mark_eV": -0.9}}, "shares_within_0.3_eV_of_the_valence_band_top_percent": {"V 3d": 63, "I 5p": 33, "Mn 3d": 3, "the rest": 1}, "shares_within_0.3_eV_of_the_conduction_band_bottom_percent": {"Mn 3d": 51, "V 3d": 29, "I 5p": 6, "the rest": 13}, "shares_of_the_highest_filled_state_percent": {"I 5p": 56, "V 3d": 36, "Mn 3d": 7, "the rest": 2}, "shares_of_the_lowest_empty_state_percent": {"Mn 3d": 71, "V 3d": 6, "I 5p": 2, "the rest": 21}}, "ground_state": {"method": "r²SCAN+U+rVV10", "program": "our DFT code", "energy_above_hull_meV_per_atom": 0, "magnetic_order": "antiferromagnetic"}, "notes_on_the_results": {"notes": ["The remaining notes are on the crystal's structure and ground state.", "The ground state's band edges weren't searched for again with spin–orbit coupling, so its gap with that may be too wide."]}, "run_times": {"this_property": ["Our DFT code, r²SCAN+U+rVV10 single point with density of states (24 atoms, 4×4×4 k-mesh, 8×8×8 k-mesh for the density of states, spin-polarised): 8.7 min on 16 vCPUs (Intel Xeon)."]}}